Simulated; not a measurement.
{"formula": "C30H20Cl2", "space_group": "P-1", "property": "refractive index and optical absorption", "method": {"name": "r²SCAN+rVV10 by independent particles, moved to HSE06's gap, without excitons, local fields, phonons or spin–orbit coupling", "program": "dft", "known_error": "In our tests on three crystals of molecules or rare-gas atoms the refractive index was 6 to 9% too high, partly because their relaxed cells are denser than the measured ones."}, "notes": ["Local fields, which are strong in a molecule or a molecular ion, would lower the index most along its bonds, and can halve the birefringence.", "The onsets rest on HSE06's gap, which is too narrow in such crystals, and leave out excitons, which lower a real edge and so take back much of that error, or reverse it. In our two tests, that gap lay 0.3 and 0.4 eV above the measured edge of absorption.", "Coordinates of k are in the reciprocal axes of the conventional cell."], "caution": "Some of these results are doubtful; see the notes after them.", "structure": {"cell": {"a": 6.736, "b": 9.436, "c": 9.454, "alpha": 66.69, "beta": 72.81, "gamma": 79.1}, "sites": [["C", "2i", 0.0174, 0.0395, 0.3097], ["C", "2i", 0.0774, 0.7848, 0.085], ["C", "2i", 0.1097, 0.3051, 0.1867], ["C", "2i", 0.1004, 0.5898, 0.3435], ["C", "2i", 0.0973, 0.6434, 0.7683], ["C", "2i", 0.1193, 0.3788, 0.5947], ["C", "2i", 0.1388, 0.1874, 0.8559], ["C", "2i", 0.1652, 0.1469, 0.2274], ["C", "2i", 0.1887, 0.9069, 0.6459], ["C", "2i", 0.1925, 0.6766, 0.1821], ["C", "2i", 0.2184, 0.4681, 0.437], ["C", "2i", 0.2331, 0.2658, 0.7009], ["C", "2i", 0.2507, 0.7487, 0.6815], ["C", "2i", 0.4395, 0.437, 0.3682], ["C", "2i", 0.4692, 0.7048, 0.6235], ["H", "2i", 0.063, 0.9168, 0.3394], ["H", "2i", 0.1501, 0.8462, 0.9615], ["H", "2i", 0.1385, 0.5198, 0.801], ["H", "2i", 0.2278, 0.3869, 0.1213], ["H", "2i", 0.231, 0.1055, 0.9346], ["H", "2i", 0.3056, 0.9896, 0.5808], ["H", "2i", 0.3569, 0.653, 0.1335], ["H", "2i", 0.3995, 0.2447, 0.6588], ["H", "2i", 0.4323, 0.1993, 0.4346], ["H", "2i", 0.4677, 0.4639, 0.6956], ["Cl", "2i", 0.425, 0.0814, 0.1733]], "relaxed_in": "r²SCAN+rVV10", "starting_structure": "a measured one from the Crystallography Open Database"}, "values": {"refractive_index_at_long_wavelengths": 2.05, "electronic_permittivity": 4.2, "refractive_index_at_589_nm": 2.54, "refractive_index_at_589_nm_by_polarisation": {"at 37° from c": 1.67, "at 55° from c": 2.2, "at 36° from a": 3.42}, "birefringence_at_long_wavelengths": 0.771, "birefringence_at_589_nm": 1.744, "abbe_number": null, "onset_of_direct_absorption_at_1_per_μm_eV": 2.3, "onset_above_band_gap_eV": 0.09, "onset_of_direct_absorption_at_10_per_μm_eV": 2.3, "direct_absorption_at_589_nm_per_μm": 0, "efficiency_of_an_ideal_solar_cell_0.5_μm_thick_by_direct_absorption_percent": 9.1}, "ground_state": {"method": "r²SCAN+rVV10", "program": "dft", "energy_above_hull_meV_per_atom": 180, "magnetic_order": "none"}, "notes_on_the_results": {"notes": ["Every transition is moved up by 0.51 eV, which makes the least direct gap 2.30 eV, as in HSE06. The band gap in HSE06 is 2.21 eV, and without phonons nothing is absorbed between the two.", "The transition across r²SCAN+rVV10's least direct gap, at a point near k = (0.47, −0.23, 0.36), is weak: its Kane energy 2|p|²/m is 0.88 eV, as a mean over polarisations. The first transition at that point whose mean Kane energy is 1 eV or more lies 1.56 eV higher. But absorption is strong just above that gap, so the transition across the least direct gap doesn't describe the edge.", "Some polarisation reaches 1 per μm at 2.30 eV, but from 2.71 to 3.10 eV none does, and only at 3.25 eV do they all. The first polarisation lies at 37° from a and the last at 37° from c, 81° apart. In between, the strongest absorption falls back to 0.00 per μm, at 2.71 eV.", "Up to 9 eV, the mean ε₂, smoothed by 0.1 eV, has 5 peaks, of which the lowest in energy and the most prominent are 7.0 at 2.4 eV, 6.3 at 4.0 eV, 2.8 at 5.0 eV and 2.9 at 5.9 eV.", "The mean index doesn't rise from 656 nm to 486, where it is 2.32 and 0.35, so it has no Abbe number.", "Sunlight (AM1.5G) offers 10.4 mA/cm² above the band gap of 2.21 eV, of which a film 500 nm thick on a mirror, with no reflection at its front, absorbs 5.2 by direct transitions. With only the radiative loss of a perfect absorber with that gap, a film's efficiency would be 9.1%.", "A weaker band lies below the main absorption, and the onset at 1 per μm may be either's.", "The remaining notes are on the crystal's structure and ground state.", "Its volume ends 7% smaller than in the measured structure from which it began. The calculation leaves out thermal and zero-point expansion.", "In our tests on crystals of molecules, so narrow a gap in r²SCAN+rVV10 was typically 25 to 40% narrower than HSE06's, which may itself be too narrow."]}, "run_times": {"this_property": ["HSE06 single point with band energies (52 atoms, 24 k-points, bands at 6 k-points): 21 s on 32 vCPUs (AMD EPYC).", "r²SCAN+rVV10 single point with independent-particle optics (52 atoms, 36 k-points, 18-point k-mesh for the optics, 204 bands, k·p interpolation between the k-points): 46 s on 16 vCPUs (AMD EPYC).", "r²SCAN+rVV10 single point with independent-particle optics (52 atoms, 36 k-points, 1 k-point for the optics, 68 empty bands): 23 s on 16 vCPUs (AMD EPYC).", "Together these used 30 vCPU-minutes."]}}